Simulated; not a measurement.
{"step": "CH3C(O)2CHC(CH3)O* → acac* + O*", "abbreviations": {"acac": "acetylacetonate, C5H7O2"}, "face": "Rh(100)", "about": "Part of a network of reactions for the thermal atomic layer deposition of Rh on itself. The slab was cut from the crystal at rev-vdW-DF2's lattice (a = 3.811 Å), and is 7.6 Å thick, with its lowest 60% of atoms held. In rev-vdW-DF2 its surface energy is 14% above that of the lowest face that was tried, (111). In rev-vdW-DF2's tests of this slab with Cl, CO and an adatom, a finer k-mesh than the energies' moved an energy of adsorption by up to 0.01 eV (0.6%), a wider cell (where the site was the same) by 0.007 eV (0.4%), and more held layers by 0.02 eV (1.1%), where the percentages are of those energies' mean size.", "method": "Plane-wave PAW DFT in our DFT code. rev-vdW-DF2 made the structures and vibrations, from starts that learned potentials proposed, and r²SCAN+rVV10, optB88-vdW and RPBE are single points on those structures. optB88-vdW is close kin to rev-vdW-DF2, so their agreement shows little, and RPBE has no dispersion, so it binds large fragments too weakly. A star marks what is adsorbed. Each fragment is alone in its cell on a clean face, where a film that grows is crowded and rough. Energies are electronic, with no zero-point energy unless they say so. The slab is Rh80, with its lowest 48 atoms held, in a cell of 1.16 nm² by 25 Å, with a dipole correction. Its k-mesh is 2×2 shifted for structures and 3×3 for energies, which are extrapolated from a Gaussian smearing of 0.2 eV. Each energy had a search for lower electronic states. rev-vdW-DF2's also tested for a magnet, and the other methods have spin only where it found one. Wavenumbers are with the slab held still, so by the reduced mass the stretch of a bond to one of its atoms is too low, by up to about half where that atom is much the lighter. Reactants and products are each at their lowest found, and apart, from runs that aren't among those timed here. Atoms count as bonded within 1.22 times the sum of their covalent radii plus 0.1 Å, and hollows of different stacking aren't told apart.", "search": "The learned potential PET-MAD began 18 scans and 40 guesses with the bonds half made, and refined the lowest, which it also tried at 24 other places. Another learned potential climbed from 32 copies of the lowest tops. DFT tried 4 of the lowest paths, and a lower one may exist. Moves between sites and conformers are taken to be faster than the step. One calculator jumped between all these structures, which is the likely cause of any warning on its trajectory's energy.", "known_errors": ["Against 15 barriers of small molecules on Ru, Rh, Ir and NiAl, derived from measurements (three are those of functionals that match molecular beams, one of them RPBE), the mean absolute error was 0.41 eV (46% of the mean size) in rev-vdW-DF2, 0.50 (55%) in r²SCAN+rVV10, 0.35 (39%) in optB88-vdW and 0.16 (18%) in RPBE. On average rev-vdW-DF2 put the 7 from the gas 0.56 eV (77%) too low, the 5 splittings on the surface 0.29 eV (31%) too low and the 3 recombinations 0.28 eV (22%) too high. In rev-vdW-DF2, 29 differences between them of over 0.2 eV (0.87 on average) were 58% off, and 86% had the right sign. So rev-vdW-DF2 missed our pass mark (0.2 eV and 25%, with differences under 50% off and 85% right in sign). RPBE met it. Trends between faces are barely tested. No measured case had a halogen, a precursor or a large ligand, or was on Mo or a silicide.", "A random 162 steps were searched again on PET-MAD alone, about three times as hard and from another seed. In rev-vdW-DF2 its top was over 0.1 eV lower (about 14% of a typical barrier) in 24, and that much higher in 11. Only 10 of the lower ones were converged saddles that lead to the products, and those were at most 0.5 eV lower.", "As a test of the program alone, VASP made r²SCAN+rVV10 single points on the same structures for 1099 steps of smaller fragments without spin. Its barriers differed from our DFT code's by a mean 0.004 eV (0.6% of their mean size), and by at most 0.03."], "outcome": "The top is a saddle that was converged on DFT's forces, with a negative curvature along its mode. DFT relaxations from its two sides gave the structures before and after it. Those could stop at 0.05 eV/Å, so either may be a shelf and no true minimum.", "top_above_the_reactants_eV": {"rev-vdW-DF2": 0.23, "r²SCAN+rVV10": 0.34, "optB88-vdW": 0.23, "RPBE": 0.26, "range": "0.11 eV, 42% of their mean size (0.11 eV without RPBE)"}, "reaction_energy_eV": {"rev-vdW-DF2": -0.57, "r²SCAN+rVV10": -0.58, "optB88-vdW": -0.56, "RPBE": -0.61, "range": "0.05 eV, 9% of their mean size (0.02 eV without RPBE)", "signs": "agree"}, "rates": {"about": "By transition-state theory, at kT/h over the highest in free energy of the top and the two sides, with no tunnelling, diffusion or count of equivalent paths. Where two fragments meet, a constant is per site, and is to be multiplied by both coverages. The adsorbate's atoms vibrate harmonically on a rigid slab, with imaginary modes and those under 50 cm⁻¹ raised to that, which understates the entropy of what is loosely bound.", "°C": [200, 300, 400], "forward": {"rev-vdW-DF2_zero_point_change_to_the_top_eV": -0.03, "rev-vdW-DF2_prefactor_over_the_top_at_300_°C_per_s": "5.8e+12", "log10_rate_constant_per_s": {"rev-vdW-DF2": [10.6, 11.0, 11.3], "r²SCAN+rVV10": [9.5, 10.1, 10.5], "optB88-vdW": [10.6, 11.1, 11.3], "RPBE": [10.3, 10.7, 11.1], "range": [1.1, 1.0, 0.8], "range_without_RPBE": [1.1, 1.0, 0.8]}}, "backward": {"rev-vdW-DF2_zero_point_change_to_the_top_eV": 0.03, "rev-vdW-DF2_prefactor_over_the_top_at_300_°C_per_s": "8.5e+11", "log10_rate_constant_per_s": {"rev-vdW-DF2": [3.1, 4.6, 5.6], "r²SCAN+rVV10": [1.9, 3.6, 4.8], "optB88-vdW": [3.3, 4.8, 5.8], "RPBE": [2.3, 3.9, 5.1], "range": [1.4, 1.2, 1.0], "range_without_RPBE": [1.4, 1.2, 1.0]}}}, "in_rev-vdW-DF2": {"apart": {"CH3C(O)2CHC(CH3)O*": "C to 1 Rh (×2); O to 2 Rh (×2); O to 1 Rh", "acac*": "C to 1 Rh (×2); O to 1 Rh (×2); C to 2 Rh", "O*": "O to 4 Rh"}, "along_the_path": {"before": {"eV_against_the_top_on_the_structures_mesh": -0.21, "parting_C9–O14_Å": 1.48, "bonded": "C to 1 Rh (×2); O to 2 Rh (×2); O to 1 Rh"}, "top": {"eV_against_the_top_on_the_structures_mesh": 0.0, "parting_C9–O14_Å": 1.96, "bonded": "C to 1 Rh (×2); O to 2 Rh (×2); O to 1 Rh"}, "after": {"eV_against_the_top_on_the_structures_mesh": -0.12, "parting_C9–O14_Å": 2.77, "bonded": "C to 1 Rh (×2); O to 2 Rh (×2); O to 1 Rh"}}, "at_the_top": {"bonds_to_the_slab_Å": {"C5–Rh(s)": [2.19], "O6–Rh(s)": [2.12, 2.12], "C7–Rh(s)": [2.1], "O14–Rh(s)": [1.93, 2.01], "O15–Rh(s)": [2.03]}, "own_bonds_Å": {"C1–C5": 1.52, "C5–O6": 1.38, "C5–C7": 1.49, "C7–C9": 1.51, "C9–C10": 1.51, "C9–O15": 1.29}, "bader_charge_e": -1.3, "bader_charges_e": {"C1": 0.02, "C5": 0.47, "O6": -0.97, "C7": -0.1, "C9": 0.86, "C10": 0.03, "O14": -0.77, "O15": -1.06}, "work_function_eV": {"clean": 5.37, "with_it": 4.72}, "d_band_centre_of_the_bonded_atoms_when_clean_eV": -1.69, "largest_move_of_a_slab_atom_Å": 0.22, "wavenumbers_cm-1": "233i 63 117 140 169 173 218 272 281 296 308 342 360 431 450 483 512 551 574 613 761 820 845 940 970 989 1002 1095 1119 1170 1228 1332 1340 1342 1412 1417 1428 1443 2881 2911 2963 2989 3022 3058 3082", "structure_Å": "C1 0.00 0.00 3.01; H2 0.45 0.33 3.96; H3 -0.51 -0.96 3.15; H4 -0.74 0.75 2.70; C5 1.09 -0.08 1.95; O6 1.48 1.19 1.59; C7 2.20 -1.08 1.99; H8 3.12 -0.68 2.49; C9 1.90 -2.47 2.50; C10 1.46 -2.69 3.93; H11 1.10 -1.78 4.42; H12 0.66 -3.45 3.95; H13 2.32 -3.09 4.49; O14 0.21 -2.56 1.50; O15 2.56 -3.47 2.04; Rh(s) 0.17 -1.04 0.20; Rh(s) 0.10 1.63 0.05; Rh(s) 2.90 1.56 0.06; Rh(s) 2.88 -1.12 0.00; Rh(s) 0.13 -3.86 0.07; Rh(s) 2.91 -3.81 0.07"}}, "run_times": ["a search for a fragment's poses with the learned potential PET-MAD (95 atoms): 968 s on 16 vCPUs (Intel Xeon).", "a search for a step's saddles with the learned potential PET-MAD (95 atoms): 825 s on 16 vCPUs (Intel Xeon).", "rev-vdW-DF2 search for a saddle and its ends in our DFT code, with the learned potential PET-MAD choosing the steps, 2 runs (95 atoms): 447 to 824 s each on 16 vCPUs (AMD EPYC).", "rev-vdW-DF2 relaxation of a slab in our DFT code (80 atoms): 67 s on 16 vCPUs (Intel Xeon).", "rev-vdW-DF2 single point on a slab in our DFT code, with a search for lower electronic states, 3 runs (80 to 95 atoms): 36 to 1,520 s each on 16 vCPUs (AMD EPYC, Intel Xeon).", "r²SCAN+rVV10 single point on a slab in our DFT code, with a search for lower electronic states, 2 runs (80 to 95 atoms): 157 to 210 s each on 16 vCPUs (AMD EPYC).", "optB88-vdW single point on a slab in our DFT code, with a search for lower electronic states, 2 runs (80 to 95 atoms): 67 to 129 s each on 16 vCPUs (AMD EPYC, Intel Xeon).", "RPBE single point on a slab in our DFT code, with a search for lower electronic states, 2 runs (80 to 95 atoms): 153 to 191 s each on 16 vCPUs (Intel Xeon).", "searches for saddles and their ends with a learned potential, and not DFT (95 atoms): 23 s on one shared H100.", "rev-vdW-DF2 force constants of an adsorbate by finite differences in our DFT code, 3 runs (95 atoms): 698 to 1,227 s each on 16 vCPUs (AMD EPYC, Intel Xeon)."]}